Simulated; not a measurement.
{"formula": "CuGaTe2", "space_group": "I-42d", "property": "Raman spectrum", "method": {"name": "harmonic modes at Γ, from force constants by displacements in r²SCAN+rVV10, and Born charges and Raman tensors by perturbation theory in r²SCAN, with Placzek's formula for a powder's areas at 532 nm and 300 K, off resonance", "program": "The DFT code, with our own scripts for the modes, their symmetries and their areas", "known_error": "In our tests on 40 insulators, half of 110 measured Raman lines were met within 1.4%, and nine in ten within 7%."}, "notes": ["Strongest means of largest area. Widths aren't calculated, and a narrow line may stand taller.", "Stability away from Γ wasn't calculated.", "The values leave out spin–orbit coupling.", "The remaining notes are on the crystal's structure and ground state.", "r²SCAN+rVV10 puts Cu's and Ag's filled d levels too high, so such a compound's gap is typically 0.6 to 1.1 eV too narrow, and can close.", "With spin–orbit coupling a gap in r²SCAN+rVV10 is usually too narrow, so it needn't be nearer the real one than the gap without."], "caution": "Some of these results are doubtful; see the notes after them.", "structure": {"cell": {"a": 6.002, "c": 11.954}, "sites": [["Cu", "4a", 0, 0, 0], ["Ga", "4b", 0, 0, 0.5], ["Te", "8d", 0.2382, 0.25, 0.125]], "relaxed_in": "r²SCAN+rVV10", "starting_structure": "a calculated one from the Materials Project"}, "values": {"lines_allowed_by_symmetry": 13, "strongest_line_cm-1": null, "strongest_line_percent_of_area": null, "strongest_line_efficiency_1e-9_per_cm_per_sr": null, "total_efficiency_1e-9_per_cm_per_sr": null, "lines": [{"frequency_cm-1": 58, "symmetry": "E", "area_percent_of_strongest": null, "kinetic_energy_and_motion": "Te 56%, Cu 30%"}, {"frequency_cm-1": 76, "symmetry": "B2", "area_percent_of_strongest": null, "kinetic_energy_and_motion": "Te 48%, Cu 28%, Ga 25%"}, {"frequency_cm-1": 78, "symmetry": "E", "area_percent_of_strongest": null, "kinetic_energy_and_motion": "Te 59%, Ga 26%, Cu 15%"}, {"frequency_cm-1": 82, "symmetry": "B1", "area_percent_of_strongest": null, "kinetic_energy_and_motion": "Te 51%, Cu 30%, Ga 20%"}, {"frequency_cm-1": 136, "symmetry": "A1", "area_percent_of_strongest": null, "kinetic_energy_and_motion": "Te 100%"}, {"frequency_cm-1": 175, "symmetry": "E", "area_percent_of_strongest": null, "kinetic_energy_and_motion": "Cu 56%, Te 44%; stretches Cu–Te"}, {"frequency_cm-1": 179, "symmetry": "B2", "area_percent_of_strongest": null, "kinetic_energy_and_motion": "Cu 56%, Te 42%; stretches Cu–Te"}, {"frequency_cm-1": 199, "symmetry": "E", "area_percent_of_strongest": null, "kinetic_energy_and_motion": "Ga 62%, Te 38%; stretches Ga–Te"}, {"frequency_cm-1": 200, "symmetry": "B2", "area_percent_of_strongest": null, "kinetic_energy_and_motion": "Ga 56%, Te 44%; stretches Ga–Te"}, {"frequency_cm-1": 210, "symmetry": "B1", "area_percent_of_strongest": null, "kinetic_energy_and_motion": "Ga 71%, Te 29%; stretches Ga–Te"}], "other_lines_cm-1": [151, 164, 208], "optical_modes_by_where_symmetry_allows_them": {"Raman": "A1 + 3B1", "Raman and infrared": "3B2 + 6E", "neither Raman nor infrared": "2A2"}, "mean_electronic_permittivity": null}, "ground_state": {"method": "r²SCAN+rVV10", "program": "dft", "energy_above_hull_meV_per_atom": 0, "magnetic_order": "none"}, "notes_on_the_results": {"notes": ["Of the 13 lines, 10 are described in full.", "The program's own bound on the numerical error of the Raman tensors, in r²SCAN, stayed over a quarter of their largest entry on the meshes that were tried. That happens where the bands are light and the gap is narrow, and here the gap on the k-mesh is about 0.8 eV.", "The response to a field didn't converge with the k-points.", "The DFT code puts the error of ε∞ at 0.89. So the lines' areas, the permittivity and any longitudinal frequency are unsettled, and nothing that rests on them counts as a value.", "By the unsettled areas, the line of largest area, at 136 cm⁻¹ and of symmetry A1, has an efficiency of 22048 × 10⁻⁹ per cm and steradian, and 66% of the area of all the transverse lines. Together, they have 33600 in the same unit.", "The Raman tensors hadn't settled with the k-points and the real-space grids. The DFT code bounds their error by 75% of the largest entry, and a strength goes as their square.", "With a least direct gap of only 0.78 eV in r²SCAN+rVV10, the Raman strengths are rough, and in our test a gap of 1.2 eV gave ZnO the wrong strongest line. They grow fast as a gap narrows, so any error in the gap shows in them, and a laser of 2.33 eV that is near the real gap, or above it, gives other strengths, by resonance.", "Polar modes are given at their transverse frequencies, with only the Raman area that is scattered near those. Their longitudinal and oblique waves scatter at other frequencies, up to 219 cm⁻¹, and are left out of the lines, the total and the shares.", "The remaining notes are on the crystal's structure and ground state.", "Learned potentials relaxed some other structures of this formula and put them higher, and DFT didn't calculate them, so one may still be lower."]}, "run_times": {"this_property": ["r²SCAN+rVV10 finite-difference Γ-point phonons with their ground state, 2 runs (8 atoms): 4.0 min (800 k-points) and 4.6 min (200 k-points) on 16 vCPUs.", "r²SCAN DFPT permittivity and Born charges with their ground state (8 atoms, 200 k-points, 800-point k-mesh for the field's response in a reduced basis): 7.7 min on 16 vCPUs (Intel Xeon).", "r²SCAN DFPT permittivity and Born charges with their ground state (8 atoms, 800 k-points, 1,920-point k-mesh for the field's response in a reduced basis): 20 min on 32 vCPUs (AMD EPYC).", "r²SCAN DFPT Raman tensors and χ⁽²⁾ with their ground state, 3 runs (8 atoms): from 20 min (4×4×4 k-mesh, 6×6×6 k-mesh for the field's response in a reduced basis) to 71 min (5×5×5 k-mesh, 640-point k-mesh for the field's response in a reduced basis) on 16 vCPUs (AMD EPYC), summing to 2.6 h.", "r²SCAN single point (8 atoms, 200 k-points): 24 s on 4 vCPUs (Intel Xeon).", "Together these used 56 vCPU-hours."]}}